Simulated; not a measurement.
{"formula": "CsAuF6", "space_group": "R-3", "property": "band gap under pressure", "method": {"name": "r²SCAN, from cells of slightly less and more volume with the shape and atoms relaxed, at 0 K", "program": "dft", "known_error": "In our tests of r²SCAN on nine mostly stiff crystals without moments, the gap's dE/d ln V was on average 1.0 eV from the measured one and its dE/dP 7 meV per GPa, though a soft crystal's error per GPa can be many times that."}, "notes": ["The slopes leave out spin–orbit coupling, which can change them.", "The remaining notes are on the crystal's structure and ground state.", "In our tests on compounds of Rh, Ir, Pd, Pt or Au with oxygen or a halogen, the gap in r²SCAN was typically 30 to 50% narrower than HSE06's, which may itself be too wide.", "With spin–orbit coupling a gap in r²SCAN is usually too narrow, so it needn't be nearer the real one than the gap without."], "caution": "Some of these results are doubtful; see the notes after them.", "values": {"gap_slope_with_pressure_meV_per_GPa": -19.5, "gap_slope_with_log_volume_eV": 0.29, "least_direct_gap_slope_with_log_volume_eV": 0.29, "hydrostatic_bulk_modulus_GPa": 15.0}, "structure": {"cell": {"a": 7.864, "c": 7.968}, "sites": [["Cs", "3a", 0, 0, 0], ["Au", "3b", 0, 0, 0.5], ["F", "18f", 0.0496, 0.2165, 0.6411]], "relaxed_in": "r²SCAN", "starting_structure": "a calculated one from the Materials Cloud three-dimensional crystals database, as copied in the data set Massive Atomic Diversity"}, "ground_state": {"method": "r²SCAN", "program": "dft", "energy_above_hull_meV_per_atom": 0, "band_gap_eV": 2.94, "band_gap_with_spin_orbit_eV": 2.81, "magnetic_order": "none"}, "notes_on_the_results": {"notes": ["With 2% less and more volume (steps of 0.02 in ln V), and the shape and atoms relaxed, the pressure changes by +0.33 and −0.27 GPa, which is a bulk modulus of 15.0 GPa. Each 1% of volume changes a by 0.34% and c by 0.33%.", "The r²SCAN gap changes by −5 meV when squeezed and by +6 meV when stretched, so dE/d ln V is 0.29 eV and dE/dP is −19.5 meV per GPa.", "The gap stays direct, so the least direct gap has nearly the same slope.", "A slope of under 1 eV in the volume is within the method's error, so even its sign is unsure."]}, "run_times": {"this_property": ["r²SCAN relaxation in a fixed cell, 5 runs (8 atoms, 275 k-points): from 7 s (1 step) to 9 s (4 steps) on 16 vCPUs (AMD EPYC), summing to 38 s.", "r²SCAN single point with band energies, 3 runs (8 atoms, 81 k-points): from 7 s (bands at 28 k-points) to 12 s (bands at 52 k-points) on 4 vCPUs (AMD EPYC), summing to 30 s.", "Together these used 12 vCPU-minutes."]}}